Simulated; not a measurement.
{"formula": "Li4MnPtO6", "space_group": "C2", "property": "magnetocrystalline anisotropy and orbital moments", "method": {"name": "r²SCAN with spin–orbit coupling, in the projected form, by second variation", "program": "dft", "known_error": "On insulators with first-row d³ or high-spin d⁵ ions in our tests, it missed the measured anisotropy by up to 0.35 meV per magnetic atom. On eight of those in the DFT code, second variation missed by up to 0.13 meV, which was half of that crystal's measured value, and gave the wrong sign for one with a tiny anisotropy. r²SCAN has no unique form for spins that can tilt. On 60 random magnets with small cells, in the DFT code but with older PAW data and coarser k-meshes, the spin–orbit part in its multicollinear form, which we trust less, differed from the projected form's by a median of 21%, and had the other sign for 6. In the projected form, second variation came within 10% of self-consistent runs for 56 of the 58 of those that had both."}, "notes": ["These values belong to the calculated collinear order, which may well not be the real one, and another order would have others.", "With so heavy an element, second variation can be a third off a self-consistent result.", "The anisotropy is for 0 K, and includes the dipolar energy. We haven't tested the orbital moments against measurements.", "The remaining notes are on the crystal's structure and ground state.", "In our tests on oxides, the gap in r²SCAN with a U missed measured ones by 0.5 eV on average, and was about as often too wide as too narrow.", "r²SCAN+U can choose the wrong magnetic order, or give one to a crystal that really has none."], "caution": "Some of these results are doubtful; see the notes after them.", "values": {"anisotropy_constant_MJ_per_m3": 0.019, "anisotropy_energy_meV_per_magnetic_atom": 0.013, "easy_axis": "[0.60 0 1]", "hard_axis": "[3 0 −1]", "direction_is_clear_of_the_known_error": false, "spin_magnetisation_T": 0.33, "orbital_moments_μB": {"spins along [0.60 0 1]": {"Mn": -0.014}, "spins along b": {"Mn": -0.01}}}, "structure": {"cell": {"a": 5.043, "b": 8.732, "c": 5.048, "beta": 109.55}, "sites": [["Li", "2a", 0, 0, 0], ["Li", "2a", 0, 0.3239, 0], ["Li", "2a", 0, 0.6565, 0], ["Li", "2b", 0, 0.161, 0.5], ["Mn", "2b", 0, 0.4939, 0.5], ["Pt", "2b", 0, 0.8275, 0.5], ["O", "4c", 0.227, 0.6529, 0.7316], ["O", "4c", 0.237, 0.4899, 0.2725], ["O", "4c", 0.2399, 0.3402, 0.73]], "relaxed_in": "r²SCAN+U (U = 1.7 eV on Mn)", "starting_structure": "a calculated one from the Open Quantum Materials Database"}, "ground_state": {"method": "r²SCAN+U", "program": "dft", "energy_above_hull_meV_per_atom": 5, "magnetic_order": "ferromagnetic", "kind_of_order_is_decided_in_this_method": false}, "notes_on_the_results": {"notes": ["Spin–orbit coupling is added to the collinear state by second variation. In r²SCAN the spin moments within atomic spheres are Mn 2.54 μB. This calculation leaves out the U, so its moments and gap differ from the ground state's. Without spin–orbit coupling, and on a rough k-mesh, the gap is about 2.1 eV.", "The easiest direction comes out as [0.60 0 1]. Spins along b cost 0.0125 meV per magnetic atom more, and along [3 0 −1], the hardest, 0.0599. The barrier between the first two is K = 0.0191 MJ/m³, to within about 0.0155 from the k-points and their smearing. K is too near its error, so which direction is easier isn't settled.", "In meV per magnetic atom, the energy along b less that along [0.60 0 1] is made of +0.0150 from spin–orbit coupling in second variation and −0.0025 from the dipolar fields between the atoms (without a sample's shape). Half the change in each element's spin–orbit energy is Li +0.0000, Mn −0.0004, Pt −0.0010, O +0.0012. That splits what two elements cause together equally between them, and would add up to the first part if second order were exact. Here the shares add up to −0.0002, which is far from it, so they are at best a rough guide to which element causes the anisotropy.", "Orbital moments are means over a site's atoms, projected on orthogonalised (Löwdin) atomic orbitals, in second variation, and positive where parallel to the atom's spin.", "The anisotropy field 2|K|/M would be 0.144 T and the hardness 0.46, but no field, magnetic hardness or energy product is given as a value, since K's sign isn't settled.", "The dipolar part is summed over the spin density of the run without spin–orbit coupling. It leaves out each atom's field on itself, taking an atom to be all the points that lie nearest to it. With touching spheres as the atoms, it would be −0.0021 meV per magnetic atom, in place of −0.0025.", "In its projected form, r²SCAN sees the spin density only along the direction that is being tested, so a tilt of the spins away from that direction has no exchange field.", "The finest k-mesh has 800 points, with a smearing of 0.05 eV. The directions are compared by their free energies at that smearing. The PAW data and the cutoff, of 627 eV, are the defaults of the DFT code.", "The remaining notes are on the crystal's structure and ground state.", "The magnetic order is undecided, since the lowest states are too close to rank with confidence.", "The gap depends on the order: in r²SCAN+U and on the same k-points, another state, with opposed spins and no net moment, has a gap that is 0.27 eV wider."]}, "run_times": {"this_property": ["r²SCAN single point (12 atoms, 100 k-points, spin-polarised): 48 s on 4 vCPUs (Intel Xeon).", "NumPy and SciPy, dipolar sum over the spin density: 17 s on 4 vCPUs (Intel Xeon).", "r²SCAN single point with force-theorem magnetic anisotropy, continued from the converged state (12 atoms, 100 k-points, 800-point k-mesh for the non-self-consistent bands, spin-polarised): 11 min on 4 vCPUs (Intel Xeon).", "Together these used 48 vCPU-minutes."]}}